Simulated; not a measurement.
{"formula": "GeSb2Te4", "space_group": "R3m", "property": "spin–orbit splittings at the band edges", "method": {"name": "r²SCAN with spin–orbit coupling", "program": "dft", "known_error": "In our tests on 11 semiconductors with no atom heavier than tellurium, r²SCAN's split-off energies were typically 5% under the measured ones (in Carrier and Wei, arXiv:cond-mat/0403409), while its gaps are usually too narrow, and its spin splittings have had only one test against measurement (Sakano et al., arXiv:1205.3005)."}, "notes": ["The bands, and so the gap, were made self-consistent with spin–orbit coupling, with no atom moved.", "The remaining notes are on the crystal's structure and ground state.", "Without spin–orbit coupling, a narrow gap in r²SCAN+rVV10 of a compound of Sb, Te, Hg or Tl can be too wide as well as too narrow.", "With spin–orbit coupling a gap in r²SCAN+rVV10 is usually too narrow, so it needn't be nearer the real one than the gap without."], "caution": "The crystal's structure or ground state is in some doubt; see the notes after the results.", "values": {"r²SCAN_gap_without_the_coupling_eV": 0.27, "r²SCAN_gap_with_the_coupling_eV": 0.0}, "structure": {"cell": {"a": 4.223, "c": 42.779}, "sites": [["Ge", "3a", 0, 0, 0], ["Sb", "3a", 0, 0, 0.2422], ["Sb", "3a", 0, 0, 0.4816], ["Te", "3a", 0, 0, 0.1081], ["Te", "3a", 0, 0, 0.3663], ["Te", "3a", 0, 0, 0.6164], ["Te", "3a", 0, 0, 0.8624]], "relaxed_in": "r²SCAN+rVV10", "starting_structure": "a calculated one from the Materials Project"}, "ground_state": {"method": "r²SCAN+rVV10", "program": "dft", "energy_above_hull_meV_per_atom": 17, "magnetic_order": "none"}, "notes_on_the_results": {"notes": ["With the coupling any gap is under 0.05 eV in this functional, so there are no band edges to tell of.", "The remaining notes are on the crystal's structure and ground state.", "The crystal's relaxation moved far from the starting structure.", "Another structure of this formula, one from Alexandria in space group R-3m, lies 9 meV per atom below the crystal."]}, "run_times": {"this_property": ["r²SCAN single point, 2 runs (7 atoms): 5 s (49 k-points) and 11 s (196 k-points) on 4 vCPUs (AMD EPYC).", "r²SCAN single point with band energies, 6 runs (7 atoms, 121 k-points): from 10 s (bands at 15 k-points) to 18 s (bands at 88 k-points) on 4 vCPUs (AMD EPYC), summing to 75 s.", "r²SCAN+SOC single point with band energies (7 atoms, 100 k-points, with a search for the band edges over many further k-points): 50 s on 16 vCPUs (AMD EPYC).", "Together these used 19 vCPU-minutes."]}}